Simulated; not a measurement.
{"formula": "HgGeS", "space_group": "P3m1", "property": "electric field gradients and quadrupole couplings", "method": {"name": "r²SCAN+rVV10", "program": "dft", "known_error": "These runs use's own PAW data, which differ from the ground state's."}, "notes": ["The gradients are for atoms at rest. Vzz is the tensor's principal value of largest size. A coupling is the size of eQVzz/h, for the isotope's tabulated quadrupole moment Q (Stone, IAEA, INDC(NDS)-0833, 2021).", "Spin–orbit coupling is left out, which can move the gradients at and beside Hg. In our tests it moved some heavy elements' by next to nothing, and Bi's in Bi₂Se₃ by over half.", "We haven't compared a gradient at Hg with measurement, so the known error doesn't cover it.", "The remaining notes are on the crystal's structure and ground state.", "Without spin–orbit coupling, a narrow gap in r²SCAN+rVV10 of a compound of Sb, Te, Hg or Tl can be too wide as well as too narrow."], "values": {"sites": {"Hg": {"Vzz_1e21_V_per_m2": 2.05, "asymmetry": 0.0, "Vzz_axis": "along c", "isotope": "201Hg", "quadrupole_coupling_size_MHz": 19.2, "highest_NQR_line_MHz": 9.6}, "Ge": {"Vzz_1e21_V_per_m2": -9.42, "asymmetry": 0.0, "isotope": "73Ge", "quadrupole_coupling_size_MHz": 44.7, "highest_NQR_line_MHz": 7.44}, "S": {"Vzz_1e21_V_per_m2": -2.41, "asymmetry": 0.0, "isotope": "33S", "quadrupole_coupling_size_MHz": 4.05, "highest_NQR_line_MHz": 2.03}}}, "structure": {"cell": {"a": 3.438, "c": 7.331}, "sites": [["Hg", "1a", 0, 0, 0], ["Ge", "1b", "1/3", "2/3", 0.3986], ["S", "1c", "2/3", "1/3", 0.5833]], "relaxed_in": "r²SCAN+rVV10", "starting_structure": "a calculated one from the Alexandria database"}, "ground_state": {"method": "r²SCAN+rVV10", "program": "dft", "energy_above_hull_meV_per_atom": 83, "magnetic_order": "none"}, "run_times": {"this_property": ["r²SCAN+rVV10 single point with electric field gradients (3 atoms, 605 k-points): 19 s on 4 vCPUs (Intel Xeon)."]}}